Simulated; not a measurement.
{"formula": "InSnF3", "space_group": "Cmcm", "property": "Bader charges", "method": {"name": "r²SCAN+rVV10, with Bader's analysis of the density", "program": "our DFT code", "known_error": "In our tests on over 100 crystals, our DFT code's and VASP's mean charges of an element differed by 0.01 e in the median, and by about 0.3 e at most, in perchlorates, where our DFT code's match a calculation with all the electrons."}, "notes": ["A Bader charge is not an oxidation state: in a salt it's usually smaller, and in an alloy it also counts how the atoms share the space.", "Our own script averages the atoms' charges, and gives any maximum of the density on a bond between two like atoms of a non-metal or metalloid to those atoms.", "The values leave out spin–orbit coupling.", "The remaining notes are on the crystal's structure and ground state.", "The gap of a halide in r²SCAN+rVV10 is typically 25 to 35% too narrow, by our tests."], "structure": {"cell": {"a": 4.329, "b": 14.129, "c": 6.049}, "sites": [["In", "4c", 0, 0.1669, 0.25], ["Sn", "4c", 0, 0.4262, 0.25], ["F", "4c", 0, 0.8889, 0.25], ["F", "8f", 0, 0.315, 0.0282]], "relaxed_in": "r²SCAN+rVV10", "starting_structure": "a calculated one from the Alexandria database"}, "values": {"mean_charges_e": {"In": 0.93, "Sn": 1.5, "F": -0.81}, "mean_basin_volumes_Å3": {"In": 26.3, "Sn": 23.6, "F": 14.2}}, "ground_state": {"method": "r²SCAN+rVV10", "program": "our DFT code", "energy_above_hull_meV_per_atom": 106, "magnetic_order": "none"}, "run_times": {"this_property": ["Our DFT code, r²SCAN+rVV10 single point with Bader charges (10 atoms, 216 k-points): 19 s on 4 vCPUs (AMD EPYC)."]}}